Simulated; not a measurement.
{"formula": "C18H14N2", "space_group": "P2_1", "property": "spin–orbit splittings at the band edges", "method": {"name": "r²SCAN with spin–orbit coupling", "program": "dft", "known_error": "In our tests on 11 semiconductors with no atom heavier than tellurium, r²SCAN's split-off energies were typically 5% under the measured ones (in Carrier and Wei, arXiv:cond-mat/0403409), while its gaps are usually too narrow, and its spin splittings have had only one test against measurement (Sakano et al., arXiv:1205.3005)."}, "notes": ["The bands, and so the gap, were made self-consistent with spin–orbit coupling, with no atom moved.", "Coordinates of k are in the reciprocal axes of the conventional cell.", "The remaining notes are on the crystal's structure and ground state.", "In a crystal of molecules, the gap in r²SCAN+rVV10 was typically 35 to 45% narrower than by G₀W₀ in our tests."], "values": {"r²SCAN_gap_without_the_coupling_eV": 2.51, "r²SCAN_gap_with_the_coupling_eV": 2.51, "valence_top_at": "near k = (0, 0.29, 0)", "conduction_bottom_at": "near k = (0.5, 0.42, 0)", "valence_spin_splitting_meV": 0, "conduction_spin_splitting_meV": 0}, "structure": {"cell": {"a": 7.58, "b": 5.622, "c": 14.154, "beta": 94.07}, "sites": [["C", "2a", 0.0738, 0, 0.1725], ["C", "2a", 0.1071, 0.1385, 0.0943], ["C", "2a", 0.146, 0.1178, 0.624], ["C", "2a", 0.19, 0.1963, 0.4513], ["C", "2a", 0.1962, 0.3523, 0.1108], ["C", "2a", 0.203, 0.2716, 0.2782], ["C", "2a", 0.2174, 0.2607, 0.5456], ["C", "2a", 0.2436, 0.3407, 0.3778], ["C", "2a", 0.2401, -0.007, 0.7914], ["C", "2a", 0.245, 0.4196, 0.203], ["C", "2a", 0.2473, 0.1559, 0.7179], ["C", "2a", 0.3069, 0.474, 0.5685], ["C", "2a", 0.3194, 0.0399, 0.8811], ["C", "2a", 0.3239, 0.559, 0.4026], ["C", "2a", 0.3403, 0.3692, 0.735], ["C", "2a", 0.3551, 0.6247, 0.4964], ["C", "2a", 0.4106, 0.2523, 0.8974], ["C", "2a", 0.4231, 0.4159, 0.8246], ["H", "2a", 0.0055, 0.8306, 0.1631], ["H", "2a", 0.0087, 0.1737, 0.6315], ["H", "2a", 0.0661, 0.0798, 0.0232], ["H", "2a", 0.1219, 0.0311, 0.4332], ["H", "2a", 0.1388, 0.9288, 0.6059], ["H", "2a", 0.1678, 0.8284, 0.7782], ["H", "2a", 0.2279, 0.466, 0.0524], ["H", "2a", 0.3143, 0.5859, 0.216], ["H", "2a", 0.3085, 0.9114, 0.9374], ["H", "2a", 0.3614, 0.6825, 0.3488], ["H", "2a", 0.4253, 0.6782, 0.6749], ["H", "2a", 0.4195, 0.7922, 0.5144], ["H", "2a", 0.4735, 0.2907, 0.9669], ["H", "2a", 0.4962, 0.5804, 0.8365], ["N", "2a", 0.1198, 0.062, 0.2617], ["N", "2a", 0.3484, 0.5331, 0.6622]], "relaxed_in": "r²SCAN+rVV10", "starting_structure": "a measured one from the Crystallography Open Database"}, "ground_state": {"method": "r²SCAN+rVV10", "program": "dft", "energy_above_hull_meV_per_atom": 159, "magnetic_order": "none"}, "notes_on_the_results": {"notes": ["Without the coupling, neither edge is a threefold level that lies clear of the other bands, so no split-off energy is given.", "Spins at the valence edge: the band's two branches lie within 1 meV of each other. The edge is a valley away from the k-points at which time reversal makes them meet, so it has no linear coefficient.", "Spins at the conduction edge: the band's two branches lie within 1 meV of each other. The edge lies 0.093 Å⁻¹ from the zone-boundary point k = (0.5, 0.5, 0), where time reversal makes them meet, and 4.8 meV lower than the band there. That is more than the splitting, so the edge has been moved by something else, and no linear coefficient describes it."]}, "run_times": {"this_property": ["r²SCAN single point, 2 runs (68 atoms): 6 s (18 k-points) and 15 s (64 k-points) on 16 vCPUs (AMD EPYC).", "r²SCAN single point with band energies, 3 runs (68 atoms, 18 k-points): from 15 s (bands at 23 k-points) to 20 s (bands at 48 k-points) on 16 vCPUs (AMD EPYC), summing to 52 s.", "r²SCAN+SOC single point with band energies (68 atoms, 18 k-points, with a search for the band edges over many further k-points): 81 s on 16 vCPUs (AMD EPYC).", "Together these used 41 vCPU-minutes."]}}